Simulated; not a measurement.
{"formula": "Na2AgCuF8", "space_group": "P-1", "property": "refractive index and optical absorption", "method": {"name": "r²SCAN by independent particles, moved to HSE06's gap, without excitons, local fields, phonons or spin–orbit coupling", "program": "dft"}, "notes": ["If this gap lies between the filled and the empty d levels of Ag and Cu, HSE06 may overstate it, since in pyrite it sets such levels over 1 eV farther apart than GW does (Zhang and Jiang, 2021, Front. Chem. 9, 747972). The onsets would then be too high, and the index too low.", "The onsets share the error of HSE06's gap. In our one test on a compound with trivalent Cu, Ag or Au, the mixed-valent AgO, HSE06's gap was a few tenths of an eV narrower than the measured one, though it often overstates other metals' gaps between d levels.", "The remaining notes are on the crystal's structure and ground state.", "In our tests on oxides and fluorides of Cu or Ag that is beyond divalent, the gap in r²SCAN was typically 45 to 65% narrower than HSE06's, which may itself be too wide."], "caution": "Some of these results are doubtful; see the notes after them.", "structure": {"cell": {"a": 4.802, "b": 4.868, "c": 7.153, "alpha": 83.43, "beta": 84.18, "gamma": 84.32}, "sites": [["Na", "2i", 0.4988, 0.4978, 0.259], ["Ag", "1a", 0, 0, 0], ["Cu", "1b", 0, 0, 0.5], ["F", "2i", 0.1658, 0.1939, 0.3052], ["F", "2i", 0.1685, 0.194, 0.7733], ["F", "2i", 0.2854, 0.7436, 0.4954], ["F", "2i", 0.3095, 0.7185, 0.9963]], "relaxed_in": "r²SCAN", "starting_structure": "a calculated one from the Alexandria database"}, "values": {"refractive_index_at_long_wavelengths": 1.6, "electronic_permittivity": 2.57, "refractive_index_at_589_nm": 1.64, "refractive_index_at_589_nm_by_polarisation": {"at 49° from c": 1.39, "at 42° from a": 1.74, "at 41° from c": 1.77}, "birefringence_at_long_wavelengths": 0.338, "birefringence_at_589_nm": 0.38, "abbe_number": 21, "onset_of_direct_absorption_at_1_per_μm_eV": 3.68, "onset_above_band_gap_eV": 0.18, "onset_of_direct_absorption_at_10_per_μm_eV": 5.04, "direct_absorption_at_589_nm_per_μm": 0, "efficiency_of_an_ideal_solar_cell_0.5_μm_thick_by_direct_absorption_percent": 0.6}, "ground_state": {"method": "r²SCAN", "program": "dft", "energy_above_hull_meV_per_atom": 37, "magnetic_order": "none"}, "notes_on_the_results": {"notes": ["The shift to HSE06's gap, of 2.01 eV, is probably set by d or f levels. It would then be false for the other transitions, and this spectrum far from the real one.", "Every transition is moved up by 2.01 eV, which makes the least direct gap 3.61 eV, as in HSE06. The band gap in HSE06 is 3.50 eV, and without phonons nothing is absorbed between the two.", "The transition across r²SCAN's least direct gap, at Γ, is forbidden or nearly so: its Kane energy 2|p|²/m is under 0.01 eV. The first transition at that point whose mean Kane energy is 1 eV or more lies 2.83 eV higher.", "Some polarisation reaches 1 per μm at 3.66 eV, and at 4.24 eV all of them do, a spread of 0.58 eV. The first polarisation lies at 30° from c and the last at 41° from a, 52° apart.", "Up to 11 eV, the mean ε₂, smoothed by 0.1 eV, has peaks of 0.56 at 4.3 eV, 2.0 at 5.3 eV and 8.3 at 6.8 eV.", "The shift exceeds the gap that it corrects, so the strength of the absorption near the edge is uncertain.", "In hindsight, the test on AgO probably shows no error of HSE06's."], "on_the_method": {"known_error": "In our test on pyrite, in which so large a shift was set by d levels, this method put the edge of absorption over 1 eV too high."}}, "run_times": {"this_property": ["HSE06 single point with band energies (12 atoms, 64 k-points, bands at 4 k-points): 25 s on 16 vCPUs (Intel Xeon).", "r²SCAN single point with independent-particle optics (12 atoms, 108 k-points, 92 bands, k·p interpolation between the k-points): 35 s on 4 vCPUs (AMD EPYC).", "r²SCAN single point with independent-particle optics (12 atoms, 108 k-points, 1 k-point for the optics, 18 empty bands): 15 s on 4 vCPUs (AMD EPYC).", "Together these used 10 vCPU-minutes."]}}